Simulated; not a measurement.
{"formula": "TbPtP", "space_group": "P-6m2", "property": "relaxed structure and formation energy", "method": {"name": "r²SCAN", "program": "our DFT code", "known_error": "On compounds of trivalent lanthanides with 4f in the core in our tests, it missed measured volumes by 1.5% and five formation enthalpies by 0.1 eV per atom on average. Its competing phases and elements may have used one too. Put on one zero, their energies agreed within 0.13 meV per atom in nine of ten, but about one magnetic run in fifty ended in another state."}, "notes": ["A learned potential took the relaxation's first steps, and DFT finished it. No distortion of lower symmetry was looked for, except any that an order of spins or orbitals brings, so the crystal may be unstable against one.", "The values with spin–orbit coupling rest on a further run, with no atom moved. All the others leave it out. In our tests on six compounds, our DFT code and VASP differed by 0.01 eV per atom on average in the coupling's effect on the formation energy. The coupling's change in the states at the Fermi level is from a coarse mesh of k-points, which in our tests left it up to 0.06 per eV per atom off.", "The hull is built from a list of measured and predicted phases of these elements, in the same method. Most of those were relaxed by a learned potential and then loosely by DFT, which in a few left the potential's cell as it was.", "The states at the Fermi level are averaged over about 0.1 eV.", "Tb is calculated as trivalent, with its 4f electrons held in the core, so their moment and levels are left out. Its PAW file is pslibrary's, regenerated with an added f projector that was set by agreement with VASP.", "Its values with spin–orbit coupling are our DFT code's without it, plus the changes that VASP finds in r²SCAN, since our DFT code can't add it with our PAW files that hold 4f electrons in the core."], "values": {"formation_energy_eV_per_atom": -1.529, "energy_above_hull_meV_per_atom": 0, "band_gap_eV": 0.0, "states_at_fermi_level_per_eV_per_atom": 0.37, "unenhanced_sommerfeld_coefficient_mJ_per_K2_per_mol_of_atoms": 0.88, "density_g_per_cm3": 11.17, "volume_Å3_per_atom": 19.08, "magnetic_order_without_4f_moments": "none", "formation_energy_with_spin_orbit_eV_per_atom": -1.506, "band_gap_with_spin_orbit_eV": 0.0, "states_at_fermi_level_with_spin_orbit_per_eV_per_atom": 0.39, "dimensions_of_bonding": 3, "is_polar": false, "nearest_neighbours_Å": {"Pt–P": 2.37, "Tb–Pt": 3.08}, "neighbours": {"Tb": "6 Pt at 3.08 Å and 6 P at 3.08 Å [TbP₆ trigonal prism]", "Pt": "3 P at 2.37 Å and 6 Tb at 3.08 Å [PtP₃ trigonal plane]", "P": "3 Pt at 2.37 Å and 6 Tb at 3.08 Å"}, "shortest_distances_of_other_pairs_Å": {"Tb–Tb": 3.91, "Pt–Pt": 3.91}, "lowest_mixture_of_other_formulas": [{"formula": "TbPt3P", "space_group": "I4mm", "share_of_atoms": 0.556, "formation_energy_eV_per_atom": -1.118, "structure_is_from": "Alexandria"}, {"formula": "TbP", "space_group": "Fm-3m", "share_of_atoms": 0.444, "formation_energy_eV_per_atom": -1.865, "structure_is_from": "the Materials Project"}], "energy_above_that_mixture_meV_per_atom": -78}, "structure": {"cell": {"a": 4.109, "c": 3.914}, "sites": [["Tb", "1a", 0, 0, 0], ["Pt", "1d", "1/3", "2/3", 0.5], ["P", "1f", "2/3", "1/3", 0.5]], "relaxed_in": "r²SCAN", "before_relaxation": {"source": "a calculated one from the Materials Project", "space_group": "P-6m2", "cell": {"a": 4.116, "c": 3.901}, "sites": [["Tb", "1a", 0, 0, 0], ["Pt", "1d", "1/3", "2/3", 0.5], ["P", "1f", "2/3", "1/3", 0.5]]}}, "notes_on_the_results": {"notes": ["The formation energy is relative to hcp Tb (with weak ferromagnetic 5d moments in r²SCAN; another order or stacking of that metal may lie slightly lower), fcc Pt and black P (measured enthalpies start from red P or else from white P, which lies higher).", "Only estimates put some other structures of this formula higher, so one may still be lower. They rest on stored DFT results in VASP's r²SCAN, shifted by a fit to the scale of our DFT code's r²SCAN. Only the shift depends on structures that a learned potential relaxed. The nearest is in space group P6_3/mmc, and is estimated to lie about 5 meV per atom higher.", "The relaxed crystal is itself among the listed phases, one from the Materials Project, and the Materials Project or the COD lists a sample in its space group.", "Formation energies here have false steps from one lanthanide to the next. The energy above the hull mostly cancels these steps. These calculations overstate the lanthanides' contraction. In our r²SCAN tests against measured cells, insulators' volumes were typically 2% too large with Pr or Nd and 1 to 2% too small with Dy to Tm, against 0.5% too large with Y, La or Lu.", "No lower state came from starting with parallel spins.", "In r²SCAN the crystal came out without moments, but a metal with much Tb can have a lower state with weak 5d moments, as the element has. Its formation energy, and any height above the hull, would then be slightly too high."]}, "run_times": {"relaxation_and_ground_state": ["Our DFT code, r²SCAN single point, 4 runs (3 atoms): from 5 s (9×9×9 k-mesh, light settings) to 6 s (9×9×9 k-mesh, spin-polarised, light settings) on 4 vCPUs (AMD EPYC), summing to 22 s.", "Our DFT code, r²SCAN relaxation (3 atoms, 810 k-points, 6 steps): 8 s on 4 vCPUs (AMD EPYC).", "Our DFT code, r²SCAN relaxation (3 atoms, 4,352 k-points, 4 steps): 7 s on 16 vCPUs (AMD EPYC).", "Our DFT code, r²SCAN single point with band energies (3 atoms, 10×10×10 k-mesh, bands at 288 k-points): 7 s on 4 vCPUs (AMD EPYC)."]}}